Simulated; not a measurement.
{"formula": "Pb2US4", "space_group": "Pbam", "property": "refractive index and optical absorption", "method": {"name": "r²SCAN+rVV10 by independent particles, moved to HSE06's gap, without excitons, local fields, phonons or spin–orbit coupling", "program": "dft", "known_error": "In our test on PbTe, whose gap spin–orbit coupling nearly closes, this method falsely made it a solar cell of 28% efficiency."}, "notes": ["Spin–orbit coupling, which is left out, splits a partly filled f shell, and may change the gap and this spectrum markedly.", "The onsets share the error of HSE06's gap. We have no test on such magnets, and in our tests on four magnetic dioxides of actinides HSE06 missed the measured gap by 0.3 eV on average.", "The remaining notes are on the crystal's structure and ground state.", "A partly filled 5f shell has several states in r²SCAN, and a calculation can end in one that is up to 0.1 eV per atom above the lowest, with another gap and another ranking of the magnetic orders.", "The ground state's moments on uranium are the spins alone, without the orbital moments that spin–orbit coupling brings. The real moments on uranium, and their order, may be quite different, or they may vanish.", "r²SCAN puts the filled 5f levels of uranium too high and the empty ones too low, so the real gap may be much wider than r²SCAN's.", "The ground state's two gaps alone don't show whether spin–orbit coupling has inverted the bands.", "With spin–orbit coupling a gap in r²SCAN+rVV10 is usually too narrow, unless the bands are inverted, so it needn't be nearer the real one than the gap without.", "r²SCAN+rVV10 can choose the wrong magnetic order, or give one to a crystal that really has none."], "caution": "Some of these results are doubtful; see the notes after them.", "structure": {"cell": {"a": 7.285, "b": 12.284, "c": 4.144}, "sites": [["Pb", "4g", 0.1038, 0.3268, 0], ["U", "2b", 0, 0, 0.5], ["S", "4g", 0.2378, 0.0418, 0], ["S", "4h", 0.129, 0.7963, 0.5]], "relaxed_in": "r²SCAN+rVV10", "starting_structure": "a calculated one from the Alexandria database"}, "values": {"refractive_index_at_long_wavelengths": 2.75, "electronic_permittivity": 7.57, "refractive_index_at_589_nm": 3.08, "refractive_index_at_589_nm_by_polarisation": {"along a": 3.15, "along b": 2.91, "along c": 3.16}, "birefringence_at_long_wavelengths": 0.167, "birefringence_at_589_nm": 0.25, "abbe_number": null, "onset_of_direct_absorption_at_1_per_μm_eV": 2.13, "onset_above_band_gap_eV": 0.2, "onset_of_direct_absorption_at_10_per_μm_eV": 2.8, "direct_absorption_at_589_nm_per_μm": 0.78, "efficiency_of_an_ideal_solar_cell_0.5_μm_thick_by_direct_absorption_percent": 18.1}, "ground_state": {"method": "r²SCAN+rVV10", "program": "dft", "energy_above_hull_meV_per_atom": 33, "magnetic_order": "ferromagnetic", "kind_of_order_is_decided_in_this_method": false}, "notes_on_the_results": {"notes": ["Spin–orbit coupling takes much of r²SCAN+rVV10's gap, so this spectrum, which lacks it, may be far from the real one.", "Every transition is moved up by 1.21 eV, which makes the least direct gap 1.93 eV, as in HSE06. That is also its band gap.", "The transition across r²SCAN+rVV10's least direct gap, at Γ, is forbidden or nearly so: its Kane energy 2|p|²/m is under 0.01 eV. The first transition at that point whose mean Kane energy is 1 eV or more lies 1.09 eV higher.", "Some polarisation reaches 1 per μm at 2.07 eV, and at 2.15 eV all of them do, a spread of 0.08 eV. By axis, it is first reached at 2.15 eV along a, 2.14 eV along b and 2.07 eV along c.", "Up to 9 eV, the mean ε₂, smoothed by 0.1 eV, has peaks of 1.1 at 2.3 eV, 1.8 at 2.9 eV and 15 at 5.5 eV.", "Light of 589 nm lies above the direct gap, so the index there is the real part of a complex one, which we haven't tested and which can change fast with the wavelength. The mean index doesn't rise from 656 nm to 486, where it is 2.96 and 2.93, so it has no Abbe number.", "Sunlight (AM1.5G) offers 16.1 mA/cm² above the band gap of 1.93 eV, of which a film 500 nm thick on a mirror, with no reflection at its front, absorbs 12.1. With only the radiative loss of a perfect absorber with that gap, a film's efficiency would be 18.1%. That is as uncertain as the absorption near the edge.", "The shift exceeds the gap that it corrects, so the strength of the absorption near the edge is uncertain. Where that absorption is strong, the index is uncertain too, even at long wavelengths. In a magnet one shift for all transitions is crude, and those within an ion's own shell, which colour many such crystals, are missing. With Pb and uranium, spin–orbit coupling could lower the edge by anything from almost nothing to about 1.2 eV, and no value from this spectrum is corrected for that. If p, d or f levels of Pb and uranium form a band edge, spin–orbit coupling mixes them, which can brighten a weak or forbidden transition, though not one that parity forbids, and can shrink the spread between polarisations. r²SCAN+rVV10 misplaces the f levels of uranium, so the transitions from or to them are unreliable.", "The remaining notes are on the crystal's structure and ground state.", "The magnetic order is undecided, since the lowest states are too close to rank with confidence.", "The gap depends on the order: in r²SCAN+rVV10 and on the same k-points, another state, with opposed spins and no net moment, has a gap that is 0.06 eV wider."]}, "run_times": {"this_property": ["HSE06 single point with band energies, 2 runs (14 atoms, 30 k-points, bands at 10 k-points, spin-polarised): 5.4 to 9.8 min each on 16 vCPUs.", "PBEsol+U single point, 2 runs (14 atoms, 6 k-points, spin-polarised): 17 s to 1.7 min each on 4 vCPUs (Intel Xeon).", "PBEsol+U search for the lowest filling of the orbitals (14 atoms, 6 k-points, spin-polarised, light settings): 2.7 min on 4 vCPUs (Intel Xeon).", "r²SCAN+rVV10 single point with independent-particle optics, 2 runs (14 atoms, 112 k-points, spin-polarised): 45 s (1 k-point for the optics, 46 empty bands) and 3.9 min (91 empty bands, k·p interpolation between the k-points) on 16 vCPUs (AMD EPYC).", "Together these used 5.6 vCPU-hours."]}}